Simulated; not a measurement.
{"formula": "MgZnSeS", "space_group": "P3m1", "property": "piezoelectric response", "method": {"name": "r²SCAN, from the Berry phases and stresses of strained cells, the Born charges and the vibrations at Γ, at 0 K", "program": "dft", "known_error": "In our tests of r²SCAN on three crystals like wurtzite, d₃₃ was 2 to 20% from the measured one, and a soft crystal's coefficients, or those whose electrons' and atoms' parts largely cancel, can be much further off."}, "notes": ["The coefficients are the independent ones of one domain, in Voigt's notation, with x along a and y in the plane of a and b. e is for a held strain, and d for a free crystal. Both change sign in the inverted crystal.", "The remaining notes are on the crystal's structure and ground state.", "The gap in r²SCAN is typically 20 to 30% too narrow, by our tests."], "values": {"largest_longitudinal_e_C_per_m2": 0.31, "largest_longitudinal_d_pC_per_N": 7.1, "largest_shear_d_pC_per_N": 13.2, "size_of_hydrostatic_d_pC_per_N": 0.0, "largest_longitudinal_g_mV_m_per_N": 94.8, "largest_thickness_coupling_k2_percent": 1.5, "largest_shear_thickness_coupling_k2_percent": 3.4, "largest_clamped_film_e31f_C_per_m2": 0.36, "largest_harvesting_figure_GPa": 1.7, "e_C_per_m2": {"e15": -0.17, "e22": 0.23, "e31": -0.1, "e33": 0.25}, "d_pC_per_N": {"d15": -8.7, "d22": 5.0, "d31": -1.7, "d33": 3.4}, "elastic_constants_GPa": {"C11": 92.2, "C12": 45.9, "C13": 39.2, "C33": 114, "C44": 19.4, "C14": -0.2}}, "structure": {"cell": {"a": 3.995, "c": 6.586}, "sites": [["Mg", "1a", 0, 0, 0], ["Zn", "1b", "1/3", "2/3", 0.4793], ["Se", "1b", "1/3", "2/3", 0.8512], ["S", "1a", 0, 0, 0.3727]], "relaxed_in": "r²SCAN", "starting_structure": "a calculated one from the Open Quantum Materials Database"}, "ground_state": {"method": "r²SCAN", "program": "dft", "energy_above_hull_meV_per_atom": 86, "magnetic_order": "none"}, "notes_on_the_results": {"notes": ["The longitudinal e is largest in size along (x, y, z) = (0.00, −0.95, 0.33), at −0.31 C/m². Of that, +0.13 comes from the electrons with the atoms held, and −0.44 from the atoms' shifts, which follow the vibration at 305 cm⁻¹ (77% Mg and 23% Se, by kinetic energy).", "A plate's most nearly longitudinal thickness vibration has a coupling k² of up to 1.5%, with the plate's normal along (x, y, z) = (0.00, −0.94, 0.35). Along it, the static permittivity with the cell held is 8.1, and the stiffness against stretching is 89 GPa. A shear thickness vibration's k² is up to 3.4%, with the normal along (x, y, z) = (0.43, 0.86, 0.28). Its motion is along (x, y, z) = (0.75, −0.50, 0.43), with an e of 0.24 C/m² in size and a stiffness at zero field of 22.8 GPa. The static permittivity along that normal is 8.2.", "In a film that its substrate holds in the plane, the transverse coefficient e₃₁,f, which is the charge on its faces for a stretch in the plane, is up to 0.36 C/m² in size, with the film's normal along (x, y, z) = (0.00, −0.99, 0.15). With that normal, e₃₁,f is +0.36 C/m² for a stretch along (x, y, z) = (1.00, 0.00, 0.00), against +0.24 for one across that. Of the +0.36, +0.17 comes from the electrons with the atoms held, and +0.19 from the atoms' shifts, to which the vibration at 305 cm⁻¹ (77% Mg and 23% Se, by kinetic energy) gives +0.54. The harvesting figure e₃₁,f²/ε is up to 1.7 GPa, with the normal along (x, y, z) = (0.00, −0.99, 0.16), where the film's relative permittivity is 8.3.", "In size, the largest longitudinal d is 7.1 pC/N, along (x, y, z) = (0.00, −0.93, 0.36). The largest voltage coefficient g of a plate with electrodes on its faces, which is d over the free crystal's permittivity, both along its normal, is 94.8 mV m/N, along (x, y, z) = (0.00, −0.93, 0.37). The largest shear coefficient of any cut is 13.2 pC/N in size, with the field along a, and the shear in a plane that contains the field. The hydrostatic coefficient, which is the polarisation that an equal pressure on all sides gives, is 0.0 pC/N in size. For a field along the polar axis, in whichever sense gives the larger result, the least of the three principal strain coefficients is −1.7 pC/N."]}, "run_times": {"this_property": ["r²SCAN DFPT Γ-point phonons, permittivity and Born charges with their ground state (4 atoms, 196 k-points, further k-points of its own for the field's response): 20 s on 4 vCPUs (AMD EPYC).", "r²SCAN single point with Berry-phase polarisation, 5 runs (4 atoms, 196 k-points): 7 to 11 s each on 4 vCPUs (AMD EPYC), summing to 48 s.", "Together these used 4.5 vCPU-minutes."]}}